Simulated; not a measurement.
{"formula": "YAu2Sb", "space_group": "I4/mmm", "property": "Mössbauer parameters", "of": {"nucleus": "121Sb"}, "method": {"name": "r²SCAN", "program": "dft", "known_error": "In our tests its isomer shifts missed 16 measured ones by 0.5 mm/s on average, and its quadrupole couplings missed 83 measured ones of various elements, three of them Sb's, by 10% in the median."}, "notes": ["The parameters are for atoms at rest. Velocities are for the γ ray of 37.13 keV. The coupling is eQVzz, for the ground level's tabulated quadrupole moment Q of −543 mb (Stone, IAEA, INDC(NDS)-0833, 2021).", "The isomer shift is against InSb, from the density at the nucleus by a straight line that is fitted to the measured shifts of 16 sites. In our tests that line put InSb itself at +0.47 mm/s, and not at zero. How well it ranks similar crystals hasn't been tested.", "Spin–orbit coupling is left out, which can move the gradients at and beside Au and Sb. In our tests it moved some heavy elements' by next to nothing, and Bi's in Bi₂Se₃ by over half."], "structure": {"cell": {"a": 4.451, "c": 8.804}, "sites": [["Y", "2a", 0, 0, 0], ["Au", "4d", 0, 0.5, 0.25], ["Sb", "2b", 0, 0, 0.5]], "relaxed_in": "r²SCAN", "starting_structure": "a calculated one from the Alexandria database"}, "values": {"sites": {"Sb": {"isomer_shift_mm_per_s": -1.7, "quadrupole_coupling_mm_per_s": -17.13, "Vzz_1e21_V_per_m2": 39.1, "asymmetry": 0, "Vzz_axis": "along c"}}}, "ground_state": {"method": "r²SCAN", "program": "dft", "energy_above_hull_meV_per_atom": 128, "magnetic_order": "none"}, "notes_on_the_results": {"notes": ["By Löwdin's projections, Sb's valence shell holds 1.69 s and 3.62 p electrons, of which the p orbital along the axis of Vzz holds 1.02 electrons, and the two across it 1.30 each on average. These counts move charge from anions to cations, so they compare only between sites with like neighbours, and to about 0.03 electron. In our tests such counts followed large changes of a gradient, but not always those of about 10%. In a few test crystals an s electron was worth about −19 mm/s of shift, and a p electron +1."]}, "run_times": {"this_property": ["r²SCAN single point with electric field gradients (4 atoms, 11,664 k-points): 25 s on 16 vCPUs (Intel Xeon).", "r²SCAN single point with electric field gradients (4 atoms, 4,800 k-points): 19 s on 4 vCPUs (AMD EPYC).", "r²SCAN single point (4 atoms, 15×15×15 k-mesh): 20 s on 4 vCPUs (AMD EPYC).", "Together these used 9.3 vCPU-minutes."]}}